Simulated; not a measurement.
{"formula": "Ir3AuZn4", "space_group": "I4/mmm", "property": "relaxed structure and formation energy", "method": {"name": "r²SCAN", "program": "our DFT code", "known_error": "On alloys and other crystals with few anions or none in our tests, it missed measured formation enthalpies by 0.05 eV per atom and volumes by 1.5% on average. Its competing phases and elements may have used any of our builds. Put on one zero, their energies agreed within 0.13 meV per atom in nine of ten, but about one magnetic run in fifty ended in another state."}, "notes": ["A learned potential took the relaxation's first steps, and DFT finished it. No distortion of lower symmetry was looked for, except any that an order of spins or orbitals brings, so the crystal may be unstable against one.", "The values with spin–orbit coupling rest on a further run, with no atom moved. All the others leave it out. In our tests on six compounds, our DFT code and VASP differed by 0.01 eV per atom on average in the coupling's effect on the formation energy.", "The hull is built from a list of measured and predicted phases of these elements, in the same method. Most of those were relaxed by a learned potential and then loosely by DFT, which in a few left the potential's cell as it was.", "In our tests the cohesive energies of 22 transition metals missed by 0.4 eV per atom on average, and a compound carries its elements' errors in proportion.", "The states at the Fermi level are averaged over about 0.1 eV.", "A label such as Ir1 counts that element's sites, in the structure's order.", "The formation energy is relative to fcc Ir, fcc Au and hcp Zn.", "Our list of phases has no other structure of this formula, so none was compared."], "values": {"formation_energy_eV_per_atom": -0.214, "energy_above_hull_meV_per_atom": 29, "cohesive_energy_eV_per_atom": 4.05, "band_gap_eV": 0.0, "states_at_fermi_level_per_eV_per_atom": 0.35, "unenhanced_sommerfeld_coefficient_mJ_per_K2_per_mol_of_atoms": 0.82, "density_g_per_cm3": 15.43, "volume_Å3_per_atom": 13.92, "magnetic_order": "none", "formation_energy_with_spin_orbit_eV_per_atom": -0.204, "band_gap_with_spin_orbit_eV": 0.0, "states_at_fermi_level_with_spin_orbit_per_eV_per_atom": 0.38, "dimensions_of_bonding": 3, "is_polar": false, "nearest_neighbours_Å": {"Ir–Zn": 2.57, "Au–Zn": 2.66}, "neighbours": {"Ir1": "8 Zn at 2.66 Å, 2 Ir at 2.99 Å and 4 Au at 3.03 Å", "Ir2": "8 Zn (4 at 2.57 and 4 at 2.62 Å), 5 Ir (1 at 2.99 and 4 at 3.03 Å) and 1 Au at 3.07 Å", "Au": "8 Zn at 2.66 Å and 6 Ir (4 at 3.03 and 2 at 3.07 Å)", "Zn": "6 Ir (2 at 2.57, 2 at 2.62 and 2 at 2.66 Å), 2 Au at 2.66 Å and 5 Zn (1 at 2.92 and 4 at 3.03 Å)"}, "lowest_mixture_of_other_formulas": [{"formula": "IrZn", "space_group": "C2/m", "share_of_atoms": 0.55, "formation_energy_eV_per_atom": -0.24, "structure_is_from": "OQMD"}, {"formula": "Ir2AuZn4", "space_group": "Cmmm", "share_of_atoms": 0.35, "formation_energy_eV_per_atom": -0.275, "structure_is_by_analogy": true}, {"formula": "Au3Zn", "space_group": "Cmce", "share_of_atoms": 0.1, "formation_energy_eV_per_atom": -0.149, "structure_is_from": "the Materials Project"}], "energy_above_that_mixture_meV_per_atom": 29}, "structure": {"cell": {"a": 4.289, "c": 12.113}, "sites": [["Ir", "2a", 0, 0, 0], ["Ir", "4e", 0, 0, 0.2469], ["Au", "2b", 0, 0, 0.5], ["Zn", "8g", 0, 0.5, 0.1294]], "relaxed_in": "r²SCAN", "before_relaxation": {"source": "a calculated one from the Alexandria database", "space_group": "I4/mmm", "cell": {"a": 4.332, "c": 12.294}, "sites": [["Ir", "2a", 0, 0, 0], ["Ir", "4e", 0, 0, 0.2463], ["Au", "2b", 0, 0, 0.5], ["Zn", "8g", 0, 0.5, 0.1291]]}}, "notes_on_the_results": {"notes": ["No lower state came from starting with parallel or opposed spins."]}, "run_times": {"relaxation_and_ground_state": ["The learned potential PET-MAD, first guess at the structure, which DFT may not use (8 atoms): 15 s on 4 vCPUs (AMD EPYC).", "Our DFT code, r²SCAN single point, 9 runs: from 6 s (8 atoms, 256 k-points, light settings) to 29 s (16 atoms, 128 k-points, spin-polarised, light settings) on 4 vCPUs (AMD EPYC), summing to 1.9 min.", "Our DFT code, r²SCAN single point (16 atoms, 144 k-points, spin-polarised, light settings): 15 s on 16 vCPUs (AMD EPYC).", "Our DFT code, r²SCAN relaxation (8 atoms, 400 k-points, 4 steps): 16 s on 4 vCPUs (AMD EPYC).", "Our DFT code, r²SCAN single point with band energies (8 atoms, 400 k-points, bands at 184 k-points): 26 s on 4 vCPUs (AMD EPYC).", "Our DFT code, r²SCAN single point with density of states (8 atoms, 243 k-points, 1,944-point k-mesh for the density of states): 16 s on 4 vCPUs (AMD EPYC).", "Our DFT code, r²SCAN+SOC single point with density of states (8 atoms, 243 k-points, 1,944-point k-mesh for the density of states): 19 s on 16 vCPUs (AMD EPYC).", "Together these used 22 vCPU-minutes."]}}